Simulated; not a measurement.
{"formula": "Ag2VF6", "space_group": "P4_2/mnm", "property": "orbital make-up of the electronic states", "method": {"name": "r²SCAN+U (U = 1 eV on V), with Löwdin's projections of the states", "program": "our DFT code", "known_error": "In our tests on eleven compounds of Cr to Ni, VASP's U, which acts on other orbitals than our DFT code's, gave the d states 1 to 9 points more of the valence edge, in one made the lowest empty state another band's, and moved the d states' centre up by up to 0.4 eV and the anion's p down by up to 0.6 in the five where those were compared, while another choice of orbitals often changes a share by 10 to 60% of itself."}, "notes": ["Our DFT code projects the states on free atoms' orbitals, made orthogonal by Löwdin's method, and our own script averages over energy, so counts and shares are approximate.", "A shell's centre is the mean energy of the middle 80% of its filled states, over all its element's atoms, and its marks are the means around their 10% and 90% points. Its count includes its share of the bonds, so a formally empty shell has one too.", "What a shell has below the lowest energy that is counted, as in the 2s bands of N, O and F, is left out, so its count can be short.", "Energies are from the valence-band top, and states are counted down to −12 eV. A shell may have gaps between its marks, so its centre is a mean and needn't be a level. Weight in a distant band can pull a mark far out, and the centre too.", "The U lowers the filled states of the shell that it acts on and raises the empty ones, so these figures depend on its size.", "The shares of the highest filled and the lowest empty state are means over any states that are degenerate with them. Those within 0.3 eV can differ, since a flatter band nearby can outweigh that state.", "The rest of the states lies in shells that aren't named, such as most elements' outer s, or in no orbital, as between the atoms. Most metals' empty p shells aren't projected on, so their neighbours' counts and shares take in part of that weight.", "The remaining notes are on the crystal's structure and ground state.", "In our tests on five chlorides and bromides, the gap in r²SCAN with a U was up to 1.5 eV too narrow. We have tested no fluoride, whose gap may be several eV too narrow.", "r²SCAN+U can choose the wrong magnetic order, or give one to a crystal that really has none.", "A U can give moments to a compound with one d electron that really has none, as it does the metal SrVO₃, and VO₂, whose ions really pair."], "caution": "The crystal's structure or ground state is in some doubt; see the notes after the results.", "values": {"filled_shells": {"Ag 4d": {"electrons_per_atom": 9.9, "centre_eV": -1.0, "lower_mark_eV": -2.5, "upper_mark_eV": -0.4}, "V 3d": {"electrons_per_atom": 2.7, "centre_eV": -4.17, "lower_mark_eV": -6.4, "upper_mark_eV": -0.2}, "F 2p": {"electrons_per_atom": 5.6, "centre_eV": -4.54, "lower_mark_eV": -6.0, "upper_mark_eV": -2.9}}, "shares_within_0.3_eV_of_the_valence_band_top_percent": {"Ag 4d": 53, "V 3d": 24, "F 2p": 21, "the rest": 3}, "shares_within_0.3_eV_of_the_conduction_band_bottom_percent": {"V 3d": 78, "F 2p": 18, "Ag 4d": 1, "the rest": 3}, "shares_of_the_highest_filled_state_percent": {"Ag 4d": 42, "V 3d": 31, "F 2p": 23, "the rest": 4}, "shares_of_the_lowest_empty_state_percent": {"V 3d": 77, "F 2p": 17, "Ag 4d": 2, "the rest": 4}}, "structure": {"cell": {"a": 5.137, "c": 10.299}, "sites": [["Ag", "4e", 0, 0, 0.3385], ["V", "2a", 0, 0, 0], ["F", "4f", 0.2487, 0.2487, 0], ["F", "8j", 0.3218, 0.3218, 0.3678]], "relaxed_in": "r²SCAN+U (U = 1 eV on V)", "starting_structure": "a calculated one from the Open Quantum Materials Database"}, "ground_state": {"method": "r²SCAN+U", "program": "our DFT code", "energy_above_hull_meV_per_atom": 8, "magnetic_order": "antiferromagnetic", "kind_of_order_is_decided_in_this_method": false}, "notes_on_the_results": {"notes": ["The remaining notes are on the crystal's structure and ground state.", "The crystal lies 8 meV per atom above another structure of this formula, one from our own calculations in space group P-1.", "The magnetic order is undecided, since the lowest states are too close to rank with confidence.", "The gap depends on the order: in r²SCAN+U and on the same k-points, another state, with a net moment of 1.0 μB per formula unit, has a gap that is 0.08 eV narrower.", "The electrons with a U may settle in several states, and this is the lowest that a search found in this cell."]}, "run_times": {"this_property": ["Our DFT code, r²SCAN+U single point with density of states (18 atoms, 75 k-points, 726-point k-mesh for the density of states, spin-polarised): 51 s on 16 vCPUs (AMD EPYC)."]}}